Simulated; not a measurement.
{"material": "amorphous Zn₇₄Al₁₈Sn₈ oxide", "nominal_atomic_percent": {"Al": 8.29, "O": 53.92, "Sn": 3.69, "Zn": 34.1}, "how_its_cells_were_made": "The learned potential PET-MAD-S 1.6 cooled 6 melts of about 100 atoms (starting temperature 3000 to 3500 K) at 65 to 200 K/ps, with its pressure corrected to DFT's, to 45% of their starting temperature, and then to 300 K in a few ps. VASP, in r²SCAN+rVV10 without spin, then relaxed each glass's atoms and volume at 0 K. Springs kept the hot anions from pairing. So fast a quench leaves more disorder than a real glass has, and the composition may really crystallise or unmix.", "cell": "Number 3 of 6. One cell's values scatter about the glass's.", "atoms_in_the_cell": {"Al": 8, "O": 51, "Sn": 3, "Zn": 33}, "structure": {"method": "A learned potential's quench, last relaxed in r²SCAN+rVV10 by our DFT code.", "cubic_cell_side_angstrom": 10.536, "positions_angstrom": {"Al": [[10.02, 2.4, 6.6], [1.48, 0.19, 10.13], [4.9, 2.94, 8.07], [7.55, 6.13, 6.66], [9.47, 7.93, 5.33], [2.86, 8.52, 5.11], [6.68, 2.47, 0.08], [9.42, 4.84, 4.71]], "O": [[5.03, 9.71, 7.66], [8.26, 0.65, 2.97], [3.24, 4.69, 6.67], [6.92, 0.5, 6.05], [0.47, 0.12, 2.69], [10.19, 10.21, 0.01], [9.16, 6.25, 5.81], [5.6, 9.78, 2.1], [2.06, 6.95, 9.1], [2.14, 2.53, 4.41], [0.58, 5.1, 4.18], [5.82, 3.38, 6.62], [0.57, 7.16, 1.26], [6.54, 5.76, 5.32], [5.45, 1.7, 0.99], [5.71, 7.03, 2.52], [2.8, 8.03, 3.35], [7.86, 8.45, 4.68], [4.62, 8.56, 5.18], [8.29, 1.77, 0.36], [9.9, 3.04, 2.51], [3.73, 6.23, 0.69], [2.72, 3.56, 1.82], [1.55, 9.98, 8.42], [2.3, 9.53, 0.69], [2.04, 7.33, 6.07], [10.06, 8.69, 6.81], [7.12, 7.73, 7.26], [4.87, 8.89, 10.28], [9.61, 4.68, 10.49], [8.65, 5.48, 3.2], [6.53, 6.82, 10.05], [2.14, 10.08, 5.45], [3.1, 1.1, 9.84], [5.26, 1.99, 3.87], [3.72, 5.0, 4.05], [4.32, 4.04, 9.3], [3.9, 1.79, 7.14], [6.88, 4.18, 0.54], [0.93, 2.86, 7.37], [9.08, 2.11, 8.09], [6.28, 2.13, 8.9], [7.74, 5.04, 7.97], [9.68, 7.17, 9.35], [0.74, 1.83, 0.11], [10.16, 0.96, 5.6], [10.34, 8.2, 3.82], [8.22, 8.31, 1.54], [7.65, 9.74, 9.12], [8.98, 3.41, 5.62], [1.59, 4.35, 9.63]], "Sn": [[9.85, 1.29, 1.56], [6.32, 8.19, 0.99], [0.6, 5.97, 10.19]], "Zn": [[8.34, 0.96, 4.88], [8.05, 5.63, 9.74], [2.92, 5.21, 8.46], [0.11, 3.08, 9.24], [1.32, 0.83, 4.25], [1.42, 8.95, 2.36], [3.41, 0.11, 8.03], [4.72, 8.65, 3.32], [5.26, 5.25, 0.07], [0.68, 10.32, 6.71], [5.31, 1.63, 5.68], [1.26, 7.99, 7.7], [10.42, 6.49, 2.91], [7.12, 6.68, 3.76], [4.36, 0.15, 0.5], [8.76, 9.3, 3.11], [2.48, 2.88, 6.28], [2.2, 5.6, 5.23], [6.31, 1.02, 2.61], [3.83, 3.03, 3.26], [5.85, 8.26, 8.67], [7.59, 3.25, 7.39], [1.18, 3.58, 2.97], [6.29, 9.07, 5.92], [3.13, 7.92, 0.02], [2.78, 2.92, 0.05], [8.89, 0.65, 9.38], [9.68, 8.42, 0.34], [4.93, 4.83, 5.57], [8.58, 4.23, 1.63], [6.51, 0.37, 8.03], [8.72, 8.45, 8.19], [3.76, 6.09, 2.54]]}}, "density": {"method": "The volume that VASP's r²SCAN+rVV10 gave after the learned potential's quench.", "known_error": "It was 4% from the measured density (root mean square) in 45 oxide glasses and dense films.", "g_per_cm3": 5.03}, "thermal_conductivity": {"method": "Calculated by the harmonic theory of Allen and Feldman, in r²SCAN+rVV10 without spin, by our plane-wave PAW DFT code. That relaxed the cell's atoms again at its volume, to 0.003 eV/Å, and found its force constants by perturbation theory, at 500 eV and Γ. They were interpolated to 4×4×4 wavevectors, with the long-ranged forces of the Born charges. A mode's diffusivity sums its couplings to the others by the heat flux, and we gave that sum's delta function a Gaussian's standard deviation of 1.1 meV, which is four spacings of the lower half of the modes. The modes have Bose–Einstein statistics, and the structure is frozen at every temperature. Anharmonicity, the long free paths of sound waves, any electrons' heat and a film's interfaces are left out.", "known_error": "It usually reads low, and it failed its check on films. For about 55 bulk oxide glasses at room temperature, it gave a median 0.8 of the measured value, and 0.65 to 1.1 for eight in ten. About a quarter of those were measured as diffusivities, which we multiplied by our own heat capacities. For 19 oxide and nitride films the median was 0.8 too, but that range was 0.5 to 1.6, and it predicted the changes between one laboratory's films no better than assuming none. In–Zn and In–Ga–Zn oxides read 0.45 to 0.75, and no oxide of Hf or Zr could be checked. Other temperatures are nearly unchecked, and the cold values can be much lower still, as Si₃N₄'s was at 100 K.", "at_300_k_w_per_m_k": 0.716, "along_x_y_and_z_at_300_k_w_per_m_k": [0.725, 0.685, 0.74], "by_temperature_w_per_m_k": {"100 K": 0.421, "150 K": 0.541, "200 K": 0.622, "250 K": 0.677, "300 K": 0.716, "400 K": 0.764, "500 K": 0.79, "600 K": 0.806}}, "dielectric_response": {"method": "Perturbation theory in r²SCAN+rVV10 by our DFT code, on a shifted 2×2×2 mesh, with the ions' part from the harmonic modes at Γ. One soft mode can dominate that part in a cell.", "known_error": "These weren't themselves checked against measurements. In 356 oxide cells both constants were a median 2% above those of a method in VASP, whose static constant erred by about 25% against measured oxides. That one was 1.6 to 1.8 times too high for five of nine films with much La or Zr, and only 0.4 to 0.6 of the four highest measured constants, those of Nb₂O₅, SrTa₂O₆, LaLuO₃ and a bismuth borate.", "electronic_dielectric_constant": 3.75, "static_dielectric_constant": 13.3, "mean_born_charges_e": {"Al": 2.65, "O": -1.97, "Sn": 3.64, "Zn": 2.07}}, "notes_on_the_results": {"remarks": ["2 of the 6 melts showed Bragg peaks at first, and ended amorphous only when cooled again, faster."]}, "run_times": ["r²SCAN+rVV10 relaxation, perturbation theory with a field and Allen–Feldman sums in our DFT code (95 atoms): 405 s on 16 vCPUs (AMD EPYC)."]}